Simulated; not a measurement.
{"formula": "OsGe2", "space_group": "C2/m", "property": "electric field gradients and quadrupole couplings", "method": {"name": "r²SCAN", "program": "dft", "known_error": "These runs use's own PAW data, which differ from the ground state's."}, "notes": ["The gradients are for atoms at rest. Vzz is the tensor's principal value of largest size. A coupling is the size of eQVzz/h, for the isotope's tabulated quadrupole moment Q (Stone, IAEA, INDC(NDS)-0833, 2021). A site's number counts its element's sites in the structure's order.", "Spin–orbit coupling is left out, which can move the gradients at and beside Os. In our tests it moved some heavy elements' by next to nothing, and Bi's in Bi₂Se₃ by over half.", "We haven't compared a gradient at Os with measurement, so the known error doesn't cover it."], "caution": "Some of these results are doubtful; see the notes after them.", "values": {"sites": {"Os": {"Vzz_1e21_V_per_m2": 22.8, "asymmetry": 0.67, "Vzz_axis": "along b", "isotope": "189Os", "quadrupole_coupling_size_MHz": 474, "highest_NQR_line_MHz": 254}, "Ge1": {"Vzz_1e21_V_per_m2": -9.26, "asymmetry": 0.83, "isotope": "73Ge", "quadrupole_coupling_size_MHz": 43.9, "highest_NQR_line_MHz": 6.89}, "Ge2": {"Vzz_1e21_V_per_m2": -9.82, "asymmetry": 0.08, "isotope": "73Ge", "quadrupole_coupling_size_MHz": 46.6, "highest_NQR_line_MHz": 7.76}}}, "structure": {"cell": {"a": 8.995, "b": 3.112, "c": 7.711, "beta": 119.2}, "sites": [["Os", "4i", 0.1545, 0, 0.2012], ["Ge", "4i", 0.144, 0, 0.5321], ["Ge", "4i", 0.3987, 0, 0.1085]], "relaxed_in": "r²SCAN", "starting_structure": "a calculated one from the Materials Project"}, "ground_state": {"method": "r²SCAN", "program": "dft", "energy_above_hull_meV_per_atom": 0, "magnetic_order": "none"}, "notes_on_the_results": {"notes": ["By Löwdin's projections in the DFT code, Os's d orbitals hold 7.15 electrons, and dxy + dx²−y² − (dxz + dyz)/2 − dz² is +0.14, with z along the axis of Vzz. These counts move charge from anions to cations, so they compare only between sites with like neighbours, and to about 0.03 electron. A positive imbalance makes Vzz more positive, but uneven p orbitals, which aren't counted, often outweigh it.", "At Ge1 and Ge2, a coarser mesh of k-points may change the gradient by up to a quarter, or by 0.04 × 10²¹ V/m² where it is small.", "Where the asymmetry is near 1, Vzz's sign and axis say little.", "The remaining notes are on the crystal's structure and ground state.", "The ground state's bands, in r²SCAN, touch or overlap only slightly, and that functional can close a real gap."]}, "run_times": {"this_property": ["r²SCAN single point with electric field gradients (6 atoms, 4,320 k-points): 43 s on 16 vCPUs (Intel Xeon).", "r²SCAN single point with electric field gradients on a coarser k-mesh as a check (6 atoms, 1,920 k-points): 22 s on 4 vCPUs (AMD EPYC).", "r²SCAN single point (6 atoms, 1,080 k-points): 34 s on 4 vCPUs (AMD EPYC).", "Together these used 15 vCPU-minutes."]}}